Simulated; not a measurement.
{"property": "formation energy and charge levels of a defect in a 2D semiconductor or insulator", "host": "monolayer MoS₂ (2H) under 2% biaxial tension", "formula": "MoS2", "defect": "Sb on a site of S", "symbol": "Sb_S", "series": ["Atoms on a site of S, in monolayer MoS₂ under 2% biaxial tension, with what is put in changing", "Sb_S in monolayer MoS₂, with the biaxial strain changing"], "method": "Plane-wave PAW DFT in our DFT code, on a free-standing monolayer that repeats only in its plane, with no symmetry and no vibrations. r²SCAN+rVV10 made 61 rough relaxations in a cell of 48 sites at one k-point, from different sites, remade bonds, random moves and net spins, and from the lowest neutral shapes among 120 relaxations in a learned potential. The search had no starts from the learned potential PET-MAD. In 3,051 other cases its starts gave a neutral form over 0.1 eV (4% of a typical gap) below the other first starts' in 1.0%, and such a form of another defect in 2.4%. That test covered only neutral states. r²SCAN+rVV10 relaxed the lowest few at each charge in the main cell of 108 sites at Γ, and HSE06, which has no dispersion here, relaxed the lowest few of those, and each charge's shape at the next. r²SCAN+rVV10 also tried HSE06's lowest. rev-vdW-DF2 relaxed only r²SCAN+rVV10's lowest, or failing that HSE06's. Each of these three functionals has its own lattice, which is strained and held. Forces were brought under 0.025 eV/Å. The charges from −2 to +2 were tried. The screened hybrid is a single point on HSE06's structure. It is r²SCAN with a share of exact exchange that follows the sheet's calculated screening, from 6% at short range to 100% at long range. Spin–orbit coupling is only in the values that name it, which are single points with any moment along the normal. Each listed charge's lowest state in the main cell was tested by our DFT code's search for lower electronic states. A charged cell is corrected to a lone defect by our own form of the dielectric-slab correction (after Komsa and others, Phys. Rev. X 4, 031044), with r²SCAN+rVV10's static polarisabilities and the far atoms' potentials.", "lab_check_and_known_error": "This kind missed its lab check for levels, sites and ionisation energies, and passed it for the type of doping. The levels were measured by tunnelling in Mo and W dichalcogenides on substrates, while these sheets are free, and are themselves uncertain by 0.1 to 0.35 eV. With spin–orbit shifts added, HSE06's one-electron levels missed 21 measured depths by 0.30 eV on average (14% of the gap, against a mark of 10%), mostly by being shallower, and ordered 87% of clearly different pairs rightly. Its charge transition levels missed 12 by 0.29 eV (15%), the screened hybrid's by 0.27 (14%), and both ordered only 55% rightly. HSE06 had the measured type of doping in 24 of 26 cases, and the site, shape or spin in 10 of 14, some of them measured on thicker crystals, and two hosts' ionisation energies missed by 3% on average. Before doubtful measurements were set aside those were 25 of 29, 10 of 15 and, for three hosts, 6%. No formation energy was checked against a measurement. In r²SCAN+rVV10, and mostly in Mo and W dichalcogenides, a cell about twice as large moved formation energies and levels by 0.02 eV on average (under 1% of the mean energy or gap), though a shallow carrier's can move by 0.2. In that functional VASP repeated 49 formation energies to 0.02 eV on average (0.7% of their mean size), and 99 levels to under 0.01 eV (0.3% of the gap). In 59 cases from across this kind, a search with three times the starts found an HSE06 state that was over 0.1 eV lower (4% of a typical gap) at 10 of 195 charges, by up to 0.85 eV, though at none in a Mo or W dichalcogenide.", "definitions": "A defect counts as named while its guests stay near their sites and no other atom leaves its own by most of a bond. Other defects of the same atoms, such as swaps, weren't searched in full. Charge transition levels are thermodynamic, between the lowest shapes and spins found at each charge, and include the weakly screened energy of charging a sheet in vacuum. Of the band gaps, only the screened hybrid's and G₀W₀'s have that energy too, so a level just beyond another method's edge (a negative depth) can be inside a free sheet's gap. The screened hybrid's depths can be a few tenths of an eV too large, as its gap is mostly wider than G₀W₀'s and lacks spin–orbit coupling. A substrate or a dielectric would narrow the gap, and make donors and acceptors shallower. A carrier spreads over the cell if its mean weight on the outer half of the atoms is over 60% of that on all. A charge that is only such a carrier isn't counted, and a method that doesn't hold a charge has no value for its levels. A defect that is positive at mid-gap acts as a donor, and one that is negative as an acceptor, while a neutral one may still be a deep trap. There two charges are given where a level lies within 0.1 eV, and a neutral defect's spread carrier counts as given up. The screening length is 2π times the in-plane polarisability. One-electron levels are Kohn–Sham eigenvalues above that method's valence band, aligned by the far atoms with no charge correction. They're among the ten bands on either side of the last filled one, less those that spread over the cell. Without spin or spin–orbit coupling each holds two electrons. HSE06's solid reservoirs have r²SCAN+rVV10's cells, which are scaled to its own minimum unless they hold layers, chains or molecules. In a limit that is rich in one of the host's elements, the monolayer sets the other's, and no further compound is considered. A method in which the monolayer is unstable against its elements has no such limits. Heights count from the bent sheet, and nearest atoms are in Å from the defect's middle, with z along the normal. Moments are Hirshfeld's. A small v is a vacancy.", "notes": ["At the charge +2, r²SCAN+rVV10 didn't hold a further hole at the defect.", "At the charge -2, r²SCAN+rVV10 didn't hold a further electron at the defect.", "In the screened hybrid the charge +1 is stable over less than 0.15 eV, which is within the method's error."], "host_values": {"lattice_constants_Å": {"HSE06": [3.213], "r²SCAN+rVV10": [3.236], "rev-vdW-DF2": [3.233]}, "bonds_in_HSE06_Å": {"Mo–S": [2.4]}, "band_gap_eV": {"HSE06": 1.75, "screened hybrid": 2.24, "r²SCAN+rVV10": 1.29, "rev-vdW-DF2": 1.31, "r²SCAN+rVV10 with spin–orbit coupling": 1.29}, "valence_band_from_the_vacuum_eV": {"HSE06": -6.28, "screened hybrid": -6.51, "r²SCAN+rVV10": -6.02, "rev-vdW-DF2": -6.06, "r²SCAN+rVV10 with spin–orbit coupling": -6.01}, "static_screening_length_in_r²SCAN+rVV10_Å": 43.9, "formation_energy_eV_per_formula_unit": {"HSE06": -2.88, "r²SCAN+rVV10": -2.74, "rev-vdW-DF2": -2.64}}, "formation_energy_when_neutral_eV": {"from solid Sb (R-3m) and α-S": {"HSE06": 2.45, "r²SCAN+rVV10": 2.48, "rev-vdW-DF2": 2.37}, "on the two limits": "They are lower bounds, since a guest's own compounds with the host's elements may form first, which can raise them by several eV.", "Mo-rich, with Sb from solid Sb (R-3m)": {"HSE06": 1.0, "r²SCAN+rVV10": 1.11, "rev-vdW-DF2": 1.05}, "S-rich, with Sb from solid Sb (R-3m)": {"HSE06": 2.45, "r²SCAN+rVV10": 2.48, "rev-vdW-DF2": 2.37}}, "charge_with_the_Fermi_level_at_mid_gap": {"HSE06": "-1", "screened hybrid": "-1", "r²SCAN+rVV10": "-1", "rev-vdW-DF2": "-1"}, "charges_stable_within_the_gap": {"HSE06": [0, -1], "screened hybrid": [1, 0, -1]}, "charge_transition_levels": [{"transition": "(+1/0)", "from_the_vacuum_eV": {"HSE06": -6.52, "screened hybrid": -6.48}, "above_the_valence_band_eV": {"HSE06": -0.24, "screened hybrid": 0.03}, "below_the_conduction_band_eV": {"HSE06": 1.99, "screened hybrid": 2.21}}, {"transition": "(0/-1)", "from_the_vacuum_eV": {"HSE06": -5.63, "screened hybrid": -5.58, "r²SCAN+rVV10": -5.6, "rev-vdW-DF2": -5.6, "r²SCAN+rVV10 with spin–orbit coupling": -5.58}, "above_the_valence_band_eV": {"HSE06": 0.65, "screened hybrid": 0.92, "r²SCAN+rVV10": 0.42, "rev-vdW-DF2": 0.46, "r²SCAN+rVV10 with spin–orbit coupling": 0.43}, "below_the_conduction_band_eV": {"HSE06": 1.1, "screened hybrid": 1.31, "r²SCAN+rVV10": 0.88, "rev-vdW-DF2": 0.85, "r²SCAN+rVV10 with spin–orbit coupling": 0.85}}], "agreement_of_the_methods": "HSE06, r²SCAN+rVV10 and rev-vdW-DF2 agree on the sign of the formation energy from the elements, and span 0.11 eV, or 4% of the largest. HSE06, screened hybrid, r²SCAN+rVV10 and rev-vdW-DF2 agree on its charge at mid-gap. From the vacuum, the 2 functionals' (+1/0) levels span 0.04 eV, or 2% of HSE06's gap. From the vacuum, the 4 functionals' (0/-1) levels span 0.05 eV, or 3% of HSE06's gap.", "states": [{"charge": 1, "method": "HSE06", "net_spin_μB": 2, "structure": "One Sb lies 0.60 Å outwards from a site of S, with 3 Mo at 2.83 Å.", "largest_moments_μB": ["Sb 0.44", "Mo 0.28", "Mo 0.28", "Mo 0.27", "Mo 0.07", "Mo 0.07", "Mo 0.07"], "Bader_charges_e": ["Sb +0.34"], "one_electron_levels_in_the_gap_eV": {"HSE06": ["0.36 (×2): down, empty, 51% on Mo, 28% on S, 22% on Sb"]}, "charge_correction_eV": 0.76, "nearest_atoms": ["Sb 0.00 0.00 2.12", "Mo 0.00 -1.85 -0.03", "Mo -1.60 0.93 -0.03", "Mo 1.61 0.93 -0.03", "S 0.00 0.00 -1.53", "S -1.59 2.78 1.52", "S 1.61 -2.77 1.52", "S 3.20 0.00 1.52", "S 1.60 2.78 1.52", "S -3.20 0.00 1.52", "S -1.60 -2.77 1.52"]}, {"charge": 0, "method": "HSE06", "net_spin_μB": 1, "structure": "One Sb lies 0.52 Å outwards and 0.06 Å sideways from a site of S, with 3 Mo at 2.75, 2.78 and 2.83 Å.", "largest_moments_μB": ["Mo 0.38", "Sb 0.20", "Mo 0.15", "Mo 0.06"], "Bader_charges_e": ["Sb +0.22"], "one_electron_levels_in_the_gap_eV": {"HSE06": ["0.57: down, empty, 51% on Mo, 27% on S, 22% on Sb"], "r²SCAN+rVV10 with spin–orbit coupling": ["0.14: empty"]}, "nearest_atoms": ["Sb 0.00 0.00 2.06", "Mo -1.57 1.03 0.00", "Mo 1.64 1.01 -0.02", "Mo 0.05 -1.85 0.02", "S 0.03 0.04 -1.47", "S 3.22 0.04 1.53", "S -3.16 0.06 1.54", "S -1.57 -2.76 1.54", "S 1.62 2.84 1.53", "S -1.57 2.87 1.54", "S 1.66 -2.77 1.54"]}, {"charge": -1, "method": "HSE06", "net_spin_μB": 0, "structure": "One Sb lies 0.45 Å outwards from a site of S, with 3 Mo at 2.74 Å.", "Bader_charges_e": ["Sb +0.11"], "one_electron_levels_in_the_gap_eV": {"HSE06": ["0.05 (×2): filled, 59% on Mo, 27% on S, 14% on Sb"], "r²SCAN+rVV10 with spin–orbit coupling": ["0.08 (×2): filled"]}, "charge_correction_eV": 0.72, "nearest_atoms": ["Sb 0.00 0.00 2.00", "Mo 0.00 -1.90 0.02", "Mo 1.65 0.95 0.02", "Mo -1.65 0.95 0.02", "S 0.00 0.00 -1.43", "S 1.62 -2.80 1.55", "S 3.24 0.00 1.55", "S -1.62 -2.80 1.55", "S -1.62 2.80 1.55", "S 1.62 2.80 1.55", "S -3.24 0.00 1.55"]}], "run_times": ["r²SCAN+rVV10 single point in our DFT code (48 atoms): 21 s on 4 vCPUs (Intel Xeon).", "r²SCAN+rVV10 rough relaxations of the search, up to eight in turn, in our DFT code, 14 runs (48 atoms): 27 to 2,318 s each on 4 vCPUs (AMD EPYC 9755).", "relaxations with a learned potential, and not DFT (48 atoms): 4 s on one shared H100.", "r²SCAN+rVV10 single point in our DFT code, 4 runs (108 atoms): 36 to 196 s each on 16 vCPUs (AMD EPYC 9755, Intel Xeon).", "r²SCAN+rVV10 relaxation in our DFT code, 8 runs (108 atoms): 64 to 293 s each on 16 vCPUs (AMD EPYC 9755, Intel Xeon 6975P-C).", "HSE06 single point in our DFT code (108 atoms): 9 s on one H200.", "HSE06 relaxation in our DFT code, 3 runs (108 atoms): 13 to 18 s each on one H100.", "HSE06 search for a lower electronic state in our DFT code, 3 runs (108 atoms): 33 to 36 s each on one H100.", "screened hybrid single point in our DFT code (108 atoms): 485 s on 16 vCPUs (AMD EPYC).", "screened hybrid single point with a search for a lower electronic state in our DFT code, 3 runs (108 atoms): 32 to 111 s each on one H100.", "rev-vdW-DF2 single point in our DFT code (108 atoms): 69 s on 16 vCPUs (Intel Xeon).", "rev-vdW-DF2 relaxation with a search for a lower electronic state in our DFT code, 3 runs (108 atoms): 85 to 365 s each on 16 vCPUs (AMD EPYC 9755).", "r²SCAN+rVV10 search for a lower electronic state in our DFT code, 2 runs (108 atoms): 301 to 427 s each on 16 vCPUs (AMD EPYC 9755).", "r²SCAN+rVV10 spin–orbit single point in our DFT code (108 atoms): 188 s on 32 vCPUs (Intel Xeon).", "r²SCAN+rVV10 spin–orbit single point with a search for a lower electronic state in our DFT code, 2 runs (108 atoms): 16 to 38 s each on one H100."]}